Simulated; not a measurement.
{"material": "amorphous Al₆₄Si₃₆ oxide", "family": "amorphous high-κ oxides", "design": {"base": "Al", "second": "Si", "second_percent": 36, "third": null, "third_percent": 0, "fourth": null, "fourth_percent": 0, "nitrogen": 0}, "nominal_atomic_percent": {"Al": 23.88, "O": 62.69, "Si": 13.43}, "method": "One cell of this glass, which learned potentials quenched from the melt and DFT then relaxed. One cell's values scatter about the glass's. Springs kept the hot anions from pairing. So fast a quench leaves more disorder than a real glass has, and the composition may really crystallise or unmix. VASP then calculated the cells in r²SCAN+rVV10 at one k-point, without spin. A learned potential proposes how the ions follow a strain or a field, and directions in which it slides are pinned. That can leave one cell's modulus a fifth too high. The moduli are Voigt's averages, an upper bound. Neighbours are counted within 1.32 times the cation's usual distance to its three nearest anions, and their means are over the cations. The mean bond length averages each kind of bond's median. The formation energy is from the elements' crystals and molecules, with no correction. The electrons' responses are plain r²SCAN's. The spectrum is of independent electrons on a finer mesh, with the empty bands raised by HSE06's shift. Tauc's line is fitted where α is 30,000 to 200,000 per cm, and no gap is given where it ends well below the cells' lowest transitions. The index is at 633 nm, from ε∞ in a finite field, with that spectrum's dispersion.", "check_against_measurements": {"summary": "Against measurements on dense films and bulk glasses of oxides and oxynitrides, this method's mean error, and its root-mean-square error in a change, were: density 1% low and 5% (45 cases); Young's modulus 18% low and 21% (29 cases); index 1% high and 3% (34 cases); dielectric constant κ 3% low and 37% (76 cases); Tauc gap 13% low and 23% (31 cases, and 1 with no value). Over amorphous materials of all sorts, they were 1% high and 2% for 50 bond lengths, and 1% high and 13% for 53 coordination numbers. No formation energy or thermal conductivity was compared.", "properties": {"density": {"bar": "met", "least_change_taken_as_resolved": "12%"}, "Young's modulus": {"bar": "missed, with an error in a change of 21% (23% among films), against a bar of 11% and 64% for predicting no change", "least_change_taken_as_resolved": "26%"}, "refractive index": {"bar": "missed, with an error in a change of 4.1% among films, against a bar of 3.5% and 19% for predicting no change", "least_change_taken_as_resolved": "7%"}, "dielectric constant κ": {"bar": "missed, with an error in a change of 37% (45% among films), against a bar of 15% and 90% for predicting no change", "least_change_taken_as_resolved": "57%"}, "Tauc gap": {"bar": "missed, with an error in a change of 23%, against a bar of 9% and 39% for predicting no change", "least_change_taken_as_resolved": "26%"}, "mean bond length": {"bar": "missed, with an error in a change of 2.7% among films, against a bar of 2% and 22% for predicting no change", "least_change_taken_as_resolved": "4%"}, "mean coordination number": {"bar": "missed, with an error in a change of 13% (15% among films), against a bar of 10% and 69% for predicting no change", "least_change_taken_as_resolved": "17%"}}}, "atoms_in_the_cell": {"Al": 24, "O": 62, "Si": 13}, "density_g_per_cm3": 2.858, "youngs_modulus_gpa": 112.947, "mean_coordination": 4.324, "mean_bond_length_angstrom": 1.754, "formation_energy_ev_per_atom": -3.095, "bulk_modulus_gpa": 64.158, "shear_modulus_gpa": 46.804, "failures": [], "structure_from_the_learned_potential": {"cubic_cell_side_angstrom": 10.53, "positions_angstrom": {"Al": [[5.944, 9.325, 0.607], [6.059, 6.83, 8.809], [3.529, 4.466, 9.496], [8.225, 5.969, 4.961], [1.68, 10.064, 10.185], [4.471, 1.349, 10.161], [2.326, 5.846, 2.097], [9.188, 9.498, 9.831], [5.717, 7.505, 6.286], [0.97, 7.066, 9.07], [9.039, 6.53, 10.108], [10.217, 1.682, 0.538], [8.749, 7.739, 7.27], [7.486, 1.23, 0.179], [5.547, 2.542, 2.274], [2.36, 2.709, 0.706], [7.023, 1.037, 4.775], [8.396, 3.02, 2.654], [5.019, 9.99, 8.273], [4.814, 3.524, 6.491], [8.937, 8.815, 3.965], [3.39, 5.834, 7.219], [8.902, 10.392, 6.657], [0.774, 3.366, 2.915]], "O": [[9.22, 6.886, 3.767], [1.974, 4.189, 1.769], [7.489, 7.005, 6.171], [4.043, 3.073, 0.105], [6.453, 3.288, 7.132], [7.633, 9.933, 0.153], [9.952, 9.093, 2.536], [2.587, 6.019, 3.755], [5.234, 6.191, 7.372], [8.618, 0.295, 4.39], [5.176, 9.138, 2.148], [9.951, 3.022, 10.028], [3.18, 10.52, 4.768], [7.323, 8.704, 3.458], [2.663, 1.008, 10.352], [7.041, 5.127, 4.084], [9.96, 1.216, 6.311], [5.932, 8.583, 7.748], [7.875, 6.78, 8.806], [5.757, 7.715, 10.397], [8.621, 6.419, 1.226], [10.403, 6.811, 7.5], [10.057, 7.971, 9.961], [3.202, 7.582, 6.813], [9.849, 4.514, 2.542], [5.076, 5.5, 9.911], [4.167, 1.568, 2.849], [1.709, 9.048, 1.039], [6.966, 2.222, 3.511], [5.896, 1.492, 0.817], [7.281, 0.829, 6.585], [5.338, 1.264, 8.406], [8.675, 1.74, 1.369], [9.533, 5.1, 5.671], [10.47, 0.16, 10.186], [8.809, 9.392, 8.114], [0.961, 2.027, 1.665], [5.148, 7.994, 4.736], [4.769, 2.062, 5.465], [7.772, 1.707, 9.054], [3.986, 4.805, 5.549], [0.734, 0.429, 4.159], [3.4, 6.615, 1.009], [0.016, 5.594, 9.855], [2.473, 6.03, 8.837], [1.367, 9.357, 6.2], [7.138, 3.936, 1.768], [1.76, 3.519, 4.366], [1.701, 5.45, 6.159], [5.667, 10.512, 4.348], [4.877, 4.086, 2.81], [0.681, 6.803, 2.025], [9.167, 8.843, 5.77], [5.875, 6.33, 1.978], [0.171, 4.122, 7.748], [9.791, 2.526, 3.788], [3.786, 4.041, 7.832], [1.87, 3.66, 9.76], [3.497, 10.124, 7.524], [1.724, 8.772, 8.798], [4.817, 10.069, 10.026], [1.735, 8.626, 3.647]], "Si": [[9.983, 1.209, 4.706], [4.951, 6.51, 0.678], [5.778, 8.944, 3.618], [6.225, 4.941, 2.72], [0.883, 8.517, 2.273], [6.763, 1.889, 7.821], [0.368, 4.063, 9.336], [9.675, 6.134, 2.382], [1.751, 9.835, 4.705], [2.49, 8.919, 7.293], [0.158, 5.345, 6.71], [4.289, 1.027, 4.334], [2.538, 4.847, 4.808]]}}, "structure_relaxed_by_dft": {"cubic_cell_side_angstrom": 10.522, "positions_angstrom": {"Al": [[5.933, 9.319, 0.607], [6.059, 6.825, 8.804], [3.527, 4.462, 9.493], [8.233, 5.966, 4.953], [1.682, 10.057, 10.171], [4.463, 1.349, 10.155], [2.312, 5.844, 2.095], [9.182, 9.48, 9.838], [5.731, 7.501, 6.282], [0.982, 7.061, 9.073], [9.035, 6.519, 10.098], [10.211, 1.667, 0.553], [8.751, 7.737, 7.261], [7.477, 1.224, 0.182], [5.537, 2.55, 2.264], [2.36, 2.706, 0.716], [7.027, 1.032, 4.764], [8.384, 3.019, 2.648], [5.02, 9.986, 8.261], [4.806, 3.516, 6.487], [8.93, 8.828, 3.958], [3.392, 5.834, 7.217], [8.903, 10.386, 6.668], [0.768, 3.363, 2.916]], "O": [[9.222, 6.89, 3.763], [1.965, 4.187, 1.771], [7.494, 6.994, 6.167], [4.044, 3.071, 0.115], [6.455, 3.295, 7.116], [7.623, 9.918, 0.153], [9.931, 9.095, 2.517], [2.549, 6.011, 3.759], [5.228, 6.196, 7.37], [8.615, 0.291, 4.368], [5.161, 9.132, 2.145], [9.945, 3.005, 10.034], [3.185, 10.489, 4.748], [7.316, 8.687, 3.456], [2.661, 1.009, 10.351], [7.054, 5.127, 4.068], [9.953, 1.219, 6.303], [5.937, 8.583, 7.738], [7.874, 6.778, 8.799], [5.745, 7.713, 10.381], [8.602, 6.415, 1.221], [10.401, 6.806, 7.5], [10.056, 7.959, 9.962], [3.181, 7.575, 6.807], [9.836, 4.512, 2.538], [5.076, 5.49, 9.907], [4.16, 1.576, 2.846], [1.714, 9.039, 1.031], [6.955, 2.223, 3.507], [5.889, 1.483, 0.821], [7.279, 0.83, 6.573], [5.334, 1.273, 8.397], [8.666, 1.731, 1.373], [9.539, 5.092, 5.656], [10.462, 0.153, 10.184], [8.813, 9.384, 8.12], [0.962, 2.02, 1.673], [5.142, 7.98, 4.736], [4.749, 2.056, 5.47], [7.765, 1.702, 9.049], [3.992, 4.8, 5.539], [0.74, 0.439, 4.148], [3.392, 6.61, 1.011], [0.021, 5.584, 9.855], [2.476, 6.026, 8.838], [1.355, 9.365, 6.198], [7.121, 3.93, 1.755], [1.758, 3.502, 4.366], [1.711, 5.427, 6.168], [5.665, 10.503, 4.342], [4.867, 4.097, 2.806], [0.674, 6.801, 2.011], [9.157, 8.844, 5.767], [5.874, 6.341, 1.976], [0.162, 4.115, 7.751], [9.78, 2.528, 3.777], [3.794, 4.043, 7.83], [1.875, 3.654, 9.758], [3.499, 10.123, 7.514], [1.722, 8.772, 8.794], [4.815, 10.064, 10.011], [1.711, 8.608, 3.647]], "Si": [[9.976, 1.21, 4.697], [4.944, 6.509, 0.676], [5.77, 8.933, 3.615], [6.221, 4.948, 2.712], [0.873, 8.514, 2.261], [6.762, 1.892, 7.809], [0.368, 4.05, 9.339], [9.662, 6.134, 2.375], [1.746, 9.825, 4.698], [2.484, 8.92, 7.285], [0.162, 5.338, 6.709], [4.285, 1.021, 4.331], [2.538, 4.833, 4.808]]}}, "run_times": ["melt and quench on the learned potential PET-MAD-S 1.6 (with VASP's single points, to correct its pressure), 6 runs (99 to 102 atoms): 2,758 to 7,194 s each on 4 vCPUs (AMD EPYC, Intel Xeon).", "r²SCAN+rVV10 relaxation in VASP, 6 runs (99 to 102 atoms): 201 to 359 s each on 16 vCPUs (AMD EPYC, Intel Xeon).", "r²SCAN response to a field in VASP, 4 runs (99 to 102 atoms): 758 to 1,826 s each on 16 vCPUs (AMD EPYC).", "r²SCAN+rVV10 force constants in VASP, 4 runs (99 to 102 atoms): 426 to 543 s each on 16 vCPUs (AMD EPYC).", "r²SCAN+rVV10 elastic constants in VASP, 6 runs (99 to 102 atoms): 780 to 1,011 s each on 16 vCPUs (AMD EPYC).", "HSE06 levels in VASP, 4 runs (99 to 102 atoms): 121 to 138 s each on 16 vCPUs (AMD EPYC).", "r²SCAN optical spectrum in VASP, 4 runs (99 to 102 atoms): 314 to 677 s each on 16 vCPUs (AMD EPYC, Intel Xeon)."]}